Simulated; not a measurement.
{"formula": "SrCl2", "space_group": "Fm-3m", "property": "an insulator's onset of absorption, refractive index and limiting solar efficiency", "method": {"name": "an absorption spectrum, starting from the crystal as relaxed in r²SCAN+rVV10", "program": "dft", "settings": {"gap": "own", "wavelength": 589, "thickness": 500}, "run_in": "r²SCAN+rVV10", "by_quantity": ["optical gap: r²SCAN+rVV10 with independent particles and r²SCAN+rVV10's gap, where absorption reaches 1 per μm", "birefringence: r²SCAN+rVV10 with independent particles and r²SCAN+rVV10's gap, at 589 nm; in size", "birefringence: r²SCAN+rVV10 with independent particles and r²SCAN+rVV10's gap, at long wavelengths; in size", "electronic permittivity: r²SCAN+rVV10 with independent particles and r²SCAN+rVV10's gap", "refractive index: r²SCAN+rVV10 with independent particles and r²SCAN+rVV10's gap, at 589 nm", "refractive index: r²SCAN+rVV10 with independent particles and r²SCAN+rVV10's gap, at long wavelengths"], "in_general": "Direct transitions are summed as independent particles, usually on r²SCAN's bands, and all are moved by one shift, to the chosen method's least direct gap. Excitons, local fields, phonons and spin–orbit coupling are left out. Abbe numbers are typically a quarter too high, and absorption near the edge is often only half the measured. The DFT code gives the shifted dielectric function and the gap's transitions, from few k-points, since it interpolates by k·p theory. Our own scripts work out the absorption, indices, Kane energy and a film's limiting efficiency under NREL's ASTM G173 spectrum."}, "values": {"photon_energy_at_which_absorption_reaches_1_per_μm_in_eV": "6.23 (0.37 eV above the gap)", "height_of_the_onset_of_absorption_above_the_band_gap_in_eV": 0.37, "Kane_energy_of_the_transition_across_the_least_direct_gap_in_eV": 0.0, "spread_of_the_onset_of_absorption_between_polarisations_in_eV": 0, "absorption_coefficient_at_589_nm_in_per_μm": 0, "limiting_solar_efficiency_of_a_film_500_nm_thick_in_%": 0, "refractive_index_at_589_nm": 1.77, "refractive_index_at_589_nm_if_that_lies_below_the_direct_gap": 1.77, "long-wave_refractive_index_by_independent_particles": 1.74, "electronic_permittivity_by_independent_particles": 3.03, "birefringence_at_589_nm": 0, "birefringence_at_589_nm_if_that_lies_below_the_direct_gap": 0, "long-wave_birefringence_by_independent_particles": 0, "Abbe_number": 40.5}, "structure": {"cell": {"a": 6.95}, "sites": [["Sr", "4a", 0, 0, 0], ["Cl", "8c", 0.25, 0.25, 0.25]], "relaxed_in": "r²SCAN+rVV10", "starting_structure": "a measured one from the Crystallography Open Database"}, "notes_on_the_results": {"notes": ["Optical spectrum by independent particles, in the DFT code with r²SCAN+rVV10, without excitons, local fields, phonons or spin–orbit coupling. The least direct gap is the same as in r²SCAN+rVV10, 5.88 eV. That is also its band gap, to within 0.02 eV.", "The transition across r²SCAN+rVV10's least direct gap, at X, is forbidden or nearly so: its Kane energy 2|p|²/m is under 0.01 eV. The first one at that point whose mean Kane energy is 1 eV or more lies 1.94 eV higher.", "Averaged over polarisations, absorption reaches 1 per μm (10⁴ cm⁻¹) at 6.23 eV, which is 0.37 eV above the band gap of 5.87 eV, and 10 per μm at 6.76 eV. At 589 nm (2.10 eV) there is none. Direct absorption that is under 1 per μm, but can still matter in a thick piece, begins at the least direct gap of 5.88 eV.", "Up to 13 eV, the mean ε₂ has peaks of 7.8 at 8.2 eV and 4.6 at 10.4 eV.", "With the ions held, the mean permittivity is 3.03 in the static limit, for a long-wave index of 1.74. At 589 nm the refractive index is 1.77. The index rises by 0.0190 from 656 to 486 nm, for an Abbe number of 40.5.", "So wide a gap takes little sunlight: a film 500 nm thick would have a limiting efficiency of 0.0%."]}, "run_times": {"this_calculation": ["r²SCAN+rVV10 single point with independent-particle optics, 2 runs (3 atoms, 6×6×6 k-mesh): 7 s (22 empty bands) and 15 s (1 k-point for the optics, 16 empty bands) on 4 vCPUs (Intel Xeon)."]}}